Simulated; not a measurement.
{"formula": "Sc2TiRh5B2", "space_group": "P4/mbm", "property": "Seebeck coefficient against doping and temperature", "of": {"carriers": "electrons"}, "method": {"name": "Boltzmann equation at a constant relaxation time, on HSE06's bands with spin–orbit coupling, as our own script fitted them to its levels and r²SCAN's", "program": "The DFT code and BoltzTraP2 26.3.1", "known_error": "In our tests on five undoped semimetals at 300 K, it had the wrong sign in two, and missed the measured coefficients by 8 to 79 μV/K, while it gave another, Fe₂VAl, a false gap of about 1 eV. In later tests with the DFT code on ScAs and WSi₂, whose bands overlap by over 1 eV, it had the right signs, and missed their small coefficients by up to 7 μV/K. Our only test on a doped crystal whose bands overlap by over 0.1 eV in r²SCAN was Cu₃SbSe₄, which is really a semiconductor, and there it missed measured coefficients by up to 370 μV/K."}, "notes": ["Each mass is that of one parabolic band with as many electrons and the same conductivity or Seebeck coefficient. Those are of the electrons alone, and count the undoped crystal's own among them.", "While one sign of carrier conducts, the coefficient depends on how the relaxation time changes with energy, and not on its length. The second set of values has scattering in proportion to the density of states, which in doped crystals missed measurements by more, nearly always falling short, and sometimes had the wrong sign. Among undoped semimetals it had the measured sign in CoSi, NbP, NbAs, TaAs and ScAs, but on r²SCAN's bands not in Fe₂VAl.", "Doping only moves the Fermi level in the static crystal's bands, which is crude at 10²¹ per cm³. Phonon drag and polarons are left out, and whether the crystal can be so doped or so heated isn't calculated."], "caution": "Some of these results are doubtful; see the notes after them.", "values": {"seebeck_coefficient_microvolt_per_K": null}, "structure": {"cell": {"a": 9.279, "c": 3.109}, "sites": [["Sc", "4g", 0.1743, 0.6743, 0], ["Ti", "2a", 0, 0, 0], ["Rh", "2c", 0, 0.5, 0.5], ["Rh", "8j", 0.0712, 0.2175, 0.5], ["B", "4g", 0.3773, 0.8773, 0]], "relaxed_in": "r²SCAN", "starting_structure": "a calculated one from the Materials Cloud three-dimensional crystals database, as copied in the data set Massive Atomic Diversity"}, "ground_state": {"method": "r²SCAN", "program": "dft", "energy_above_hull_meV_per_atom": 0, "magnetic_order": "none"}, "notes_on_the_results": {"notes": ["The interpolation misses further points by about 12 meV, which is more than our check allows. So the figures are only a guide, and aren't counted as this crystal's values.", "The bands are r²SCAN's, corrected by a fit to HSE06's own levels at 60 k-points. Near the edges the fit misses a point that is left out of it by about 20 meV, on average.", "The bands have an overlap of 1.88 eV, against an overlap of 1.46 eV in r²SCAN with spin–orbit coupling. A narrow gap or an overlap can change much with the method, and these results with it. HSE06 was made self-consistent on a thin k-mesh, which can widen a narrow gap by about 0.05 eV.", "Within 0.3 eV of their bottom, the conduction bands have minima at a point near k = (0.5, 0.17, 0.5) (4 valleys), at a point near k = (0.04, 0, 0.48) (2 valleys, 0.01 eV higher), at R (one valley, 0.11 eV higher), at R (2 valleys, 0.13 eV higher) and further off at other points. Here k is in the reciprocal axes of the conventional cell. Near the valence band's top the fit misses one of HSE06's own levels by 41 meV. Near the conduction band's bottom the fit misses one of HSE06's own levels by 29 meV, so a valley there may be only the fit's, and the electrons' masses and coefficients may be well off. Valleys with a barrier of under 15 meV between them count as one.", "BoltzTraP2 interpolated the bands from 643 k-points that symmetry leaves distinct, and misses further points in and around the overlap by about 12 meV.", "If the real crystal has a gap, even HSE06 may leave it too narrow or closed, since the structure was relaxed without one, which can move the bonds that set it.", "The undoped crystal's own electrons and holes change the coefficient by 10 μV/K or more up to 10²¹ per cm³ at 300 K, up to 10²¹ at 600 K and up to 10²¹ at 900 K, and the second set's often at heavier doping and lower temperature too. Those values hang on the overlap, and on giving electrons and holes the same relaxation time.", "The undoped values hang on the overlap, and the coefficient above all on the assumption that electrons and holes have the same relaxation time.", "The values without an axis are for grains of all orientations side by side. It can conduct under 5% as well in the plane of a and b as it does at best, so the coefficient there is of little use, and a few carriers of the other sign can set it.", "The highest power factor is sought among the dopings of 10¹⁷ to 10²¹ per cm³ that give the coefficient the carriers' own sign, and leave the Fermi level within 0.5 eV of the overlap. At 300, 600 and 900 K it is still rising at one of those limits. At 300, 600 and 900 K its coefficient is under 100 μV/K in size, so the carriers' own conduction of heat would leave a poor thermoelectric."]}, "run_times": {"this_property": ["r²SCAN+SOC single point with band energies, 19 runs (20 atoms, 224 k-points): from 53 s (bands at 49 k-points) to 2.3 min (bands at 50 k-points) on 16 vCPUs, summing to 29 min.", "Gaussian-process model of a hybrid's correction to the bands, 5 runs: 2 to 3 s each on 4 vCPUs, summing to 12 s.", "HSE06+SOC single point with band energies, 8 runs (20 atoms, 12 k-points, light settings): from 50 s (bands at 6 k-points) to 3.7 min (bands at 9 k-points) on 32 vCPUs, summing to 15 min.", "BoltzTraP2, band interpolation and Boltzmann transport (20 atoms, 38 bands, 643 irreducible k-points): 17 s on 4 vCPUs (AMD EPYC).", "BoltzTraP2, band interpolation and search for valleys (20 atoms, 38 bands, 643 irreducible k-points): 10 s on 4 vCPUs (AMD EPYC).", "Together these used 16 vCPU-hours."]}}